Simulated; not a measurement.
{"material": "amorphous SiO₂/largely crystalline HfO₂ with an oxide layer of 75% Lu and 25% Dy", "family": "dipole layers between amorphous silica and largely crystalline hafnia", "design": {"dopant": "Dy", "codopant": "Lu", "share": 75}, "added_cations_1e14_per_cm2": {"Dy": 1.81, "Lu": 5.44}, "method": "Learned potentials made this structure. NEP89 quenched the two films, and PET-MAD relaxed them, and then, with every mass set to 25 u, melted the middle of the stack at 5000 K, held it at 3200 K for 4.5 ps, cooled it to 1400 K in 9 ps and then to 100 K, and relaxed it. r²SCAN in our DFT code at 500 eV (PAW, Γ point, dipole correction) then relaxed it for up to 12 steps, towards 0.12 eV/Å. Atoms tagged 0 stayed where the potentials put them, and those tagged 2 moved as one body. The undoped stacks' and crystalline oxides' values were calculated beforehand in our DFT code, with the same PAW files. A threshold shift is the vacuum step of a blank, which is the same stack with a layer of HfO₂, less this stack's. The learned potential is poor for open 4f shells, so it melted Y in place of Dy, and only the DFT relaxation tells the two apart. There Dy is trivalent, with its 4f electrons held in the core, so their levels are left out of the gap.", "check_against_measurements": "This method missed its check: for six elements, differences between mean shifts were 0.32 V off, where 0.25 was allowed and predicting no change gives 0.44. That supports a large change's direction, and not its size. The other quantities are unchecked. Measured with Dy alone, in other stacks: about −0.25 V from a 1 nm cap, of which an unknown share reached the interface (Van Elshocht et al., Journal of Vacuum Science and Technology B 27, 209, 2009). No measured shift was compared for Lu.", "limits": "There is no silicon channel, gate metal or fixed charge, and the layer was put at the interface by hand. The potentials have no explicit long-range electrostatics. PET-MAD's energies favour large dipoles more than r²SCAN's do, so it probably exaggerates differences between layers. The slab's free faces can set its gap. The melt's height is fixed by an assumed volume for each oxide, which the added thickness mostly repeats.", "note": "This is one small glass. Its step scatters from glass to glass by 0.6 to 1.2 V, depending on the layer, so only the mean of many is a prediction. A state's shares are as our DFT code divides it among the atoms, and another division would give other shares.", "caution": "Some of these results are doubtful; see the notes after them.", "zero_of_the_shifts": "The blank only adds HfO₂ to HfO₂, which should shift nothing, yet its vacuum step lies 0.26 ± 0.05 V from that of the stack with no layer, for an unknown cause. So the zero of these shifts is unsure by about that much, and those from the blank were mostly more negative than the measured ones.", "threshold_shift_of_all_cells_V": {"mean": -0.384, "standard_error": 0.072, "cells": 127, "mean_from_the_stack_with_no_layer": -0.117}, "r2SCAN": {"vacuum_step_hafnia_less_silica_eV": -0.605, "slab_gap_eV": 3.92, "highest_filled_state_shares": {"O": 0.96, "Si": 0.0, "Hf": 0.04, "Lu": 0.0, "Dy": 0.0}, "lowest_empty_state_shares": {"O": 0.57, "Si": 0.05, "Hf": 0.23, "Lu": 0.03, "Dy": 0.13}, "threshold_shift_V": -0.191, "largest_force_left_eV_per_angstrom": 0.113, "dopants": {"Dy": {"effective_coordination_number": 4.88, "oxygen_bond_angstrom": 2.279, "share_of_its_oxygens_on_Si": 1.0, "share_of_its_oxygens_on_Hf": 0.18}, "Lu": {"effective_coordination_number": 5.47, "oxygen_bond_angstrom": 2.211, "share_of_its_oxygens_on_Si": 0.63, "share_of_its_oxygens_on_Hf": 0.63}}, "Si_O_Si_bridges": 36, "oxygens_on_one_Si": 24, "O_O_bonds": 0}, "structure_from_the_learned_potentials": {"cell_angstrom": [10.5, 10.5, 29.0], "elements": "O Si O O Si O O O Si O O O Si Si O O Si O O Si Si Si O O O O O O O Si Si O O Si O Si Si O Si O O O O O O O Si O O Si O Si O Si O Si O O O Si O O O Si O O Si Si O O O O O O Hf O O Hf O Hf O Hf O O Hf O O O O O O Hf O O Hf Hf O O Hf O Hf O O O O O O Hf Hf Hf O Hf O Hf Hf O Hf O O O O Hf O O O Hf Hf O O Hf O O O Hf O O Hf O O O Hf O O O O O Lu O O O O Lu O O Dy Lu Lu Lu Lu O O O O Dy", "tags": "11101001111001111000000001101101110011010000100011111010011010010000101122212222121121212211212111112211211111222112112211221221122212111222122111111111111111111111", "positions_angstrom": [[0.266, 0.204, 20.174], [7.908, 7.71, 14.666], [6.099, 6.26, 9.072], [5.727, 4.44, 7.301], [10.274, 5.985, 11.49], [9.86, 3.636, 5.902], [4.069, 10.345, 7.64], [7.506, 8.618, 10.588], [7.398, 2.823, 14.652], [6.808, 3.754, 9.622], [0.137, 4.849, 12.604], [3.89, 1.062, 5.298], [5.192, 7.603, 6.086], [7.17, 2.104, 9.658], [0.796, 5.442, 10.24], [3.184, 5.785, 8.945], [1.688, 6.347, 9.199], [2.062, 2.992, 5.65], [9.553, 6.292, 6.06], [6.739, 4.906, 8.459], [4.602, 10.347, 6.095], [10.162, 10.208, 6.528], [0.714, 2.523, 7.838], [4.682, 3.587, 5.214], [3.867, 2.398, 7.556], [9.181, 6.797, 14.976], [2.334, 1.648, 12.462], [0.279, 1.008, 5.73], [8.672, 1.999, 8.96], [8.608, 8.791, 9.385], [3.622, 2.554, 5.937], [1.689, 7.88, 9.718], [2.994, 7.169, 12.713], [4.136, 10.216, 13.859], [6.201, 0.14, 6.263], [4.479, 6.776, 8.929], [0.791, 8.675, 10.825], [0.536, 1.911, 10.257], [4.22, 1.172, 8.582], [3.337, 1.047, 9.959], [7.399, 4.626, 5.326], [4.439, 8.884, 5.388], [8.222, 4.952, 7.773], [5.248, 6.187, 5.291], [5.804, 1.43, 8.951], [1.017, 6.368, 7.767], [5.783, 4.693, 5.709], [9.318, 7.638, 8.395], [6.886, 0.868, 16.823], [0.586, 9.622, 16.684], [1.777, 9.821, 11.375], [2.892, 0.493, 11.443], [7.814, 9.221, 15.362], [8.778, 4.847, 6.226], [7.207, 1.371, 11.099], [7.301, 9.563, 6.765], [8.658, 9.953, 5.987], [5.991, 3.094, 15.469], [0.282, 7.504, 11.86], [10.303, 7.266, 7.151], [0.93, 5.866, 15.573], [10.142, 0.188, 8.082], [4.367, 7.405, 7.456], [3.934, 6.193, 11.897], [7.586, 9.566, 8.368], [0.325, 8.695, 6.497], [10.347, 1.604, 8.849], [0.586, 2.57, 6.222], [8.754, 5.91, 11.07], [6.732, 8.081, 6.363], [9.92, 9.333, 10.237], [4.5, 7.188, 10.551], [8.757, 9.47, 21.772], [5.258, 6.747, 21.971], [1.759, 8.222, 23.357], [5.819, 8.24, 18.252], [3.5, 1.826, 23.781], [0.005, 0.385, 22.251], [5.251, 4.218, 21.774], [0.005, 5.634, 22.258], [4.144, 7.707, 16.156], [5.26, 8.221, 23.361], [9.736, 8.842, 17.109], [4.973, 5.07, 17.686], [7.006, 0.383, 22.258], [3.405, 0.246, 20.097], [7.004, 1.823, 23.786], [3.66, 5.318, 20.036], [0.008, 9.517, 23.724], [1.756, 6.747, 21.969], [7.262, 3.624, 18.471], [8.706, 4.658, 19.498], [1.754, 1.498, 21.965], [9.229, 0.973, 17.654], [8.752, 2.97, 23.362], [0.275, 1.554, 18.81], [4.197, 1.119, 14.678], [3.583, 8.287, 19.641], [4.847, 1.728, 16.681], [1.593, 3.027, 18.733], [1.752, 2.969, 23.358], [7.011, 9.517, 23.734], [1.37, 10.462, 17.857], [7.465, 1.268, 14.036], [3.507, 7.077, 23.781], [9.36, 5.536, 17.812], [3.536, 5.253, 15.023], [7.512, 1.656, 18.639], [8.626, 0.558, 15.768], [0.114, 6.949, 17.236], [0.004, 1.822, 23.782], [3.506, 5.634, 22.256], [8.757, 6.748, 21.97], [5.738, 8.838, 16.343], [1.78, 4.708, 19.654], [8.755, 1.5, 21.969], [2.25, 4.358, 16.146], [0.946, 7.751, 18.913], [3.51, 9.52, 23.732], [0.009, 7.075, 23.785], [9.258, 2.652, 19.524], [1.818, 9.311, 19.706], [5.263, 9.468, 21.776], [5.256, 1.496, 21.972], [6.95, 5.46, 20.121], [8.759, 8.221, 23.359], [7.005, 5.633, 22.259], [0.02, 5.385, 20.177], [5.241, 2.292, 18.601], [3.505, 0.384, 22.255], [6.995, 4.266, 23.735], [1.762, 9.468, 21.771], [4.307, 10.464, 12.193], [5.252, 2.971, 23.36], [6.793, 0.348, 19.955], [3.008, 2.482, 16.428], [5.041, 9.747, 19.501], [8.746, 4.22, 21.777], [7.01, 7.073, 23.786], [1.752, 4.218, 21.775], [5.462, 4.224, 19.357], [10.498, 4.265, 23.732], [3.501, 4.268, 23.732], [4.618, 10.33, 17.38], [5.37, 5.922, 12.698], [0.223, 0.222, 15.491], [2.558, 7.393, 14.712], [2.031, 5.616, 17.818], [7.606, 8.008, 13.093], [8.785, 2.69, 15.531], [7.592, 4.26, 13.915], [9.794, 4.704, 14.614], [5.469, 9.413, 14.212], [1.48, 8.37, 16.252], [1.567, 3.484, 11.41], [6.942, 6.766, 11.434], [1.995, 1.398, 14.716], [5.645, 5.242, 14.799], [3.956, 6.852, 18.142], [1.042, 3.318, 14.873], [6.608, 7.042, 15.43], [2.678, 9.661, 14.206], [3.266, 4.788, 11.495], [6.868, 10.212, 12.36]]}, "structure_after_r2SCAN": {"cell_angstrom": [10.5, 10.5, 29.0], "elements": "O Si O O Si O O O Si O O O Si Si O O Si O O Si Si Si O O O O O O O Si Si O O Si O Si Si O Si O O O O O O O Si O O Si O Si O Si O Si O O O Si O O O Si O O Si Si O O O O O O Hf O O Hf O Hf O Hf O O Hf O O O O O O Hf O O Hf Hf O O Hf O Hf O O O O O O Hf Hf Hf O Hf O Hf Hf O Hf O O O O Hf O O O Hf Hf O O Hf O O O Hf O O Hf O O O Hf O O O O O Lu O O O O Lu O O Dy Lu Lu Lu Lu O O O O Dy", "tags": "11101001111001111000000001101101110011010000100011111010011010010000101122212222121121212211212111112211211111222112112211221221122212111222122111111111111111111111", "positions_angstrom": [[0.473, 0.417, 19.762], [8.108, 7.737, 14.495], [6.103, 6.264, 9.042], [5.727, 4.44, 7.301], [10.256, 5.968, 11.405], [9.86, 3.636, 5.902], [4.069, 10.345, 7.64], [7.458, 8.524, 10.534], [7.488, 2.923, 14.382], [6.798, 3.748, 9.616], [0.107, 4.844, 12.531], [3.89, 1.062, 5.298], [5.192, 7.603, 6.086], [7.182, 2.096, 9.623], [0.841, 5.441, 10.217], [3.187, 5.791, 8.928], [1.703, 6.368, 9.185], [2.062, 2.992, 5.65], [9.553, 6.292, 6.06], [6.739, 4.906, 8.459], [4.602, 10.347, 6.095], [10.162, 10.208, 6.528], [0.714, 2.523, 7.838], [4.682, 3.587, 5.214], [3.867, 2.398, 7.556], [9.423, 6.94, 14.911], [2.374, 1.655, 12.369], [0.279, 1.008, 5.73], [8.673, 2.022, 8.902], [8.581, 8.757, 9.374], [3.622, 2.554, 5.937], [1.66, 7.907, 9.681], [2.853, 7.064, 12.527], [4.241, 10.187, 13.626], [6.201, 0.14, 6.263], [4.479, 6.776, 8.929], [0.746, 8.674, 10.794], [0.511, 1.908, 10.266], [4.22, 1.172, 8.582], [3.254, 1.062, 9.876], [7.399, 4.626, 5.326], [4.439, 8.884, 5.388], [8.222, 4.952, 7.773], [5.248, 6.187, 5.291], [5.794, 1.436, 8.947], [1.017, 6.368, 7.767], [5.783, 4.693, 5.709], [9.318, 7.638, 8.395], [7.042, 0.813, 16.558], [0.673, 9.712, 16.321], [1.708, 9.842, 11.335], [2.862, 0.476, 11.346], [7.942, 9.336, 14.922], [8.778, 4.847, 6.226], [7.263, 1.302, 11.018], [7.301, 9.563, 6.765], [8.658, 9.953, 5.987], [6.106, 3.123, 15.248], [0.218, 7.492, 11.797], [10.303, 7.266, 7.151], [1.06, 5.877, 15.355], [10.142, 0.188, 8.082], [4.367, 7.405, 7.456], [3.935, 6.128, 11.851], [7.586, 9.566, 8.368], [0.325, 8.695, 6.497], [10.347, 1.604, 8.849], [0.586, 2.57, 6.222], [8.774, 5.855, 10.88], [6.732, 8.081, 6.363], [9.858, 9.345, 10.245], [4.519, 7.157, 10.542], [8.927, 9.613, 21.366], [5.427, 6.89, 21.566], [1.928, 8.365, 22.951], [6.017, 8.329, 17.971], [3.669, 1.969, 23.375], [0.174, 0.528, 21.845], [5.42, 4.361, 21.369], [0.174, 5.777, 21.852], [4.375, 7.716, 15.861], [5.429, 8.364, 22.956], [9.784, 9.022, 16.759], [5.238, 5.159, 17.288], [7.175, 0.526, 21.852], [3.572, 0.399, 19.694], [7.173, 1.966, 23.38], [3.852, 5.412, 19.636], [0.177, 9.66, 23.318], [1.925, 6.89, 21.564], [7.438, 3.68, 18.137], [8.886, 4.736, 19.116], [1.924, 1.641, 21.559], [9.428, 1.112, 17.297], [8.921, 3.113, 22.956], [0.48, 1.722, 18.365], [4.388, 1.094, 14.423], [3.693, 8.412, 19.276], [4.993, 1.746, 16.394], [1.671, 3.349, 18.12], [1.922, 3.112, 22.953], [7.18, 9.66, 23.329], [1.523, 10.6, 17.415], [7.587, 1.368, 13.779], [3.677, 7.22, 23.375], [9.547, 5.472, 17.36], [3.608, 5.232, 14.92], [7.719, 1.723, 18.302], [8.76, 0.641, 15.441], [0.167, 7.073, 16.9], [0.174, 1.965, 23.376], [3.675, 5.777, 21.85], [8.926, 6.891, 21.564], [5.944, 8.922, 16.065], [1.926, 4.902, 19.269], [8.924, 1.643, 21.563], [2.293, 4.357, 16.034], [0.924, 7.97, 18.589], [3.679, 9.662, 23.327], [0.178, 7.218, 23.38], [9.484, 2.769, 19.161], [1.949, 9.45, 19.306], [5.432, 9.611, 21.37], [5.425, 1.639, 21.566], [7.126, 5.563, 19.713], [8.928, 8.364, 22.953], [7.174, 5.776, 21.854], [0.169, 5.567, 19.771], [5.417, 2.375, 18.279], [3.674, 0.527, 21.849], [7.165, 4.408, 23.33], [1.931, 9.612, 21.366], [4.3, 10.417, 11.974], [5.421, 3.114, 22.955], [6.966, 0.452, 19.604], [3.19, 2.518, 16.155], [5.199, 9.849, 19.166], [8.916, 4.363, 21.372], [7.179, 7.216, 23.381], [1.922, 4.361, 21.37], [5.653, 4.296, 19.004], [10.667, 4.408, 23.326], [3.67, 4.412, 23.327], [4.742, 10.356, 17.073], [5.327, 5.975, 12.728], [0.317, 0.271, 15.095], [2.682, 7.333, 14.55], [2.217, 5.898, 17.54], [7.779, 7.826, 12.927], [8.855, 2.772, 15.295], [7.668, 4.41, 13.755], [9.865, 4.73, 14.576], [5.576, 9.357, 13.915], [1.534, 8.416, 15.951], [1.566, 3.497, 11.401], [6.937, 6.629, 11.387], [2.156, 1.414, 14.545], [5.711, 5.329, 14.912], [4.192, 6.942, 17.859], [1.093, 3.302, 14.754], [6.867, 7.118, 15.363], [2.804, 9.654, 14.056], [3.355, 4.693, 11.422], [7.044, 10.106, 12.258]]}, "notes_on_the_results": {"known_limit": "Where our DFT code holds a lanthanide's 4f shell in the core, it uses pslibrary's PAW files with an added f projector. That projector was set by agreement with VASP, so a repeat in VASP isn't wholly independent. "}, "run_times": ["melt and quench of 2 cells with the learned potential PET-MAD, 64 runs (164 atoms): 2,667 to 5,602 s each on 4 vCPUs (AMD EPYC, Intel Xeon).", "r²SCAN relaxation in our DFT code, 127 runs (164 atoms): 112 to 2,844 s each on 16 vCPUs (AMD EPYC, Intel Xeon).", "HSE06 single point in our DFT code, 4 runs (164 atoms): 563 to 2,771 s each on 16 vCPUs (AMD EPYC, Intel Xeon)."]}